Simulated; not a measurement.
{"property": "core-level binding energies and their shifts (XPS)", "surface": "bare Ru(0001)", "species": "COS (carbonyl sulfide), after a reaction on the surface. It is split into CO (bonded to the surface's Ru) and S (bonded to the surface's Ru). Within the adsorbate 1 S–C bond opened.", "structure_from": "r²SCAN+rVV10 in our DFT code relaxed it, after a search with a learned potential. That search was for the whole adsorbate and met this product on the way, so other products may lie lower, and the barrier to it wasn't calculated. In that functional it lies at -4.41 eV from the clean slab and the free adsorbate.", "series": ["Core levels of the products of the adsorption of COS on the close-packed faces of bare metals, changing the metal", "Core levels of the products of the adsorption of COS on the metals, nitrides and oxides that meet in selective deposition, changing the surface", "Core levels of the products of the adsorption of COS on Ru(0001), changing how the surface is ended"], "slab": "The slab was cut from the bulk crystal, with 4 atomic layers. The lowest 2 are held at the bulk's places. Here its cell has 64 Ru, O, C and S in all, on 1.01 nm², which makes 0.99 of the added species per nm².", "definition": "A binding energy is the energy that takes one electron out of that atom's core shell, with the other electrons relaxed and the nuclei held, as in the main line of an X-ray photoelectron spectrum (XPS). It counts from the Fermi level. For a shift from a gas, the clean face's work function is added. A shift is this line less the other, so that a positive one is a higher binding energy. Its initial-state part is the change in the depth of the shell's Kohn–Sham level without a hole, and its final-state part is the rest, which is negative where the hole is better screened. Satellites, multiplets and vibrations are left out.", "method": "Plane-wave PAW DFT in VASP 6.6.1, in r²SCAN, RPBE and PBEsol, all on that one structure, with a cutoff of 450 eV, real-space projectors, Gaussian smearing of 0.15 eV, a shifted 3×3 mesh, and the Coulomb kernel cut off across the vacuum. The PAW files are Ru, O, C and S_GW. Each energy is the difference of two self-consistent total energies, with and without the hole (ΔSCF). The hole is spherical and has no spin, and the rest of the core is frozen. The runs have no spin. The electron goes to the Fermi level. Our own classical correction, for a charge and its mirror image with the calculated dipole, takes out the repulsion of the hole's periodic images. Charges are Bader's, from critic2, and count the hole's own. They're only a rough guide to a shift, since a hole makes its atom's basin swell, and the border between two atoms of one element moves easily. So a species' gain of Bader electrons overstates what the hole draws from the slab, most of all where its atom is bonded to the surface. A bond here is a distance within about 0.4 Å of the sum of two covalent radii.", "scale": "The calculation gives only differences, so each functional is made to match one measured line of each element, which no shift depends on: S 2p3/2 at 170.2 eV in H2S gas (as given by Jolly, 1980); C 1s at 290.84 eV in CH4 gas (as given by Wang and Chong, 2025); O 1s at 539.9 eV in H2O gas (as given by Ozaki et al., 2016); Ru 3d5/2 at 280 eV from the Fermi level in ruthenium (as given by the X-Ray Data Booklet).", "known_errors": "Our lab check was on faces of metals, clean and with atoms or small molecules. r²SCAN missed 19 measured shifts of the substrate's own top atoms by 0.07 eV on average, or 20% of their mean size (RPBE by 0.06 eV and PBEsol by 0.06 eV), and by 0.1 at most, and had the right sign in 15 of the 15 of 0.2 eV or more. It missed 34 binding energies by 0.20 eV on average, or 0.05% (RPBE by 0.26 eV and PBEsol by 0.27 eV), and by 0.7 at most. In a change of those from one species or surface to another it missed by 0.29 eV, or 23% of the changes' mean size. That met our own marks. It had no case like this one, with such a species on this sort of substrate, so these values' errors may be larger. On the molecules by which we chose the PAW files, r²SCAN's shifts differed on average from those of all-electron PySCF, whose whole core relaxes, by 0.29 eV for S (6%; 6 molecules; 0.05 eV in the final-state part alone), 0.05 eV for C (1%; 10 molecules; 0.03 eV in the final-state part alone), 0.03 eV for O (2%; 8 molecules; 0.05 eV in the final-state part alone) and 0.34 eV for Ru (5%; 3 molecules; 0.07 eV in the final-state part alone). In tests on Al, Cu or Ru, a line moved by 0.02 eV on average and 0.07 at most with the holes twice as far apart, at the same coverage (6 holes, in PBEsol); by 0.01 eV on average and 0.02 at most with a finer k-mesh (6 holes, in PBEsol); by 0.04 eV on average and 0.14 at most with a cutoff of 600 eV and exact projectors (6 holes, in r²SCAN). At the top of a tall species the holes' distance moved one by 0.11 eV. No thicker slab of a metal was tested. No shift of a surface species from a free molecule was checked against measurements, and such a one also has the error of the face's vacuum level. The lines are for this coverage, and include the field of the species in the other cells. In three PBEsol tests outside metals, a quarter of the coverage moved a line by 0.14 to 0.37 eV, or 14 to 27% of the species' change to the vacuum level. A line also depends on its structure: bonds 0.02 Å shorter moved one molecule's Hf 4f by 0.22 eV.", "substrate": {"about": "Its own lines are of a hole in a supercell of 96 atoms of the bulk crystal, at the slab's calculated lattice. The scales' crystals have lattices of their own, so even a pure metal's line can differ a little from the one that sets its scale.", "binding_energy_eV": {"Ru 3d5/2": {"r²SCAN": 279.99, "RPBE": 280.0, "PBEsol": 279.99}}, "clean_face's_work_function_eV": {"r²SCAN": 5.05, "RPBE": 4.87, "PBEsol": 5.17}, "work_function_with_the_species_in_r²SCAN_eV": 5.32}, "lines": [{"line": "S 2p3/2", "atom": "S1", "which_is": "S, bonded to 3 Ru of the surface", "atoms_like_it_with_itself": 1, "bond_lengths_ang": {"surface Ru": [2.3, 2.3, 2.3]}, "height_over_the_clean_face's_outermost_heavy_atom_ang": 1.7, "binding_energy_eV": {"r²SCAN": 161.49, "RPBE": 161.59, "PBEsol": 161.68}, "shifts": [{"from": "free COS's S bonded to C", "eV": {"r²SCAN": -4.15, "RPBE": -4.12, "PBEsol": -3.84}, "initial-state_part_in_r²SCAN_eV": 0.19, "final-state_part_in_r²SCAN_eV": -4.34}], "in_r²SCAN": {"bader_charge_without_and_with_the_hole_e": [-0.46, -0.44], "species'_gain_of_bader_electrons_with_the_hole": 0.99, "correction_for_the_hole's_images_already_included_eV": 0.0}}, {"line": "C 1s", "atom": "C2", "which_is": "C in CO, bonded to O, and to Ru of the surface", "atoms_like_it_with_itself": 1, "bond_lengths_ang": {"O": [1.15], "surface Ru": [1.88]}, "height_over_the_clean_face's_outermost_heavy_atom_ang": 2.0, "binding_energy_eV": {"r²SCAN": 285.59, "RPBE": 285.44, "PBEsol": 285.64}, "shifts": [{"from": "free COS's C bonded to O and S", "eV": {"r²SCAN": -4.76, "RPBE": -4.72, "PBEsol": -4.41}, "initial-state_part_in_r²SCAN_eV": -0.96, "final-state_part_in_r²SCAN_eV": -3.8}], "in_r²SCAN": {"bader_charge_without_and_with_the_hole_e": [0.89, 0.23], "species'_gain_of_bader_electrons_with_the_hole": 1.07, "correction_for_the_hole's_images_already_included_eV": 0.0}}, {"line": "O 1s", "atom": "O3", "which_is": "O in CO, bonded to C", "atoms_like_it_with_itself": 1, "bond_lengths_ang": {"C": [1.15]}, "height_over_the_clean_face's_outermost_heavy_atom_ang": 3.1, "binding_energy_eV": {"r²SCAN": 531.72, "RPBE": 531.7, "PBEsol": 531.76}, "shifts": [{"from": "free COS's O bonded to C", "eV": {"r²SCAN": -3.66, "RPBE": -3.71, "PBEsol": -3.48}, "initial-state_part_in_r²SCAN_eV": -0.34, "final-state_part_in_r²SCAN_eV": -3.32}], "in_r²SCAN": {"bader_charge_without_and_with_the_hole_e": [-1.14, -0.72], "species'_gain_of_bader_electrons_with_the_hole": 0.94, "correction_for_the_hole's_images_already_included_eV": -0.02}}, {"line": "Ru 3d5/2", "atom": "Ru4", "which_is": "surface Ru bonded to 9 Ru, and to C of the species", "atoms_like_it_with_itself": 1, "bond_lengths_ang": {"Ru": "2.68 to 2.74", "species C": [1.88]}, "height_over_the_clean_face's_outermost_heavy_atom_ang": 0.1, "binding_energy_eV": {"r²SCAN": 279.93, "RPBE": 279.92, "PBEsol": 279.9}, "shifts": [{"from": "the substrate's own line", "eV": {"r²SCAN": -0.06, "RPBE": -0.07, "PBEsol": -0.09}, "initial-state_part_in_r²SCAN_eV": -0.23, "final-state_part_in_r²SCAN_eV": 0.17}], "in_r²SCAN": {"bader_charge_without_and_with_the_hole_e": [0.07, -0.24], "correction_for_the_hole's_images_already_included_eV": 0.0}}, {"line": "Ru 3d5/2", "atom": "Ru5", "which_is": "surface Ru bonded to 9 Ru, and to S of the species", "atoms_like_it_with_itself": 3, "bond_lengths_ang": {"Ru": "2.59 to 2.86", "species S": [2.3]}, "height_over_the_clean_face's_outermost_heavy_atom_ang": 0.0, "binding_energy_eV": {"r²SCAN": 279.75, "RPBE": 279.75, "PBEsol": 279.76}, "shifts": [{"from": "the substrate's own line", "eV": {"r²SCAN": -0.25, "RPBE": -0.25, "PBEsol": -0.24}, "initial-state_part_in_r²SCAN_eV": -0.19, "final-state_part_in_r²SCAN_eV": -0.06}], "in_r²SCAN": {"bader_charge_without_and_with_the_hole_e": [0.07, -0.23], "correction_for_the_hole's_images_already_included_eV": 0.0}}], "agreement_of_the_functionals": {"shifts_whose_sign_they_agree_on": 4, "shifts_whose_sign_they_disagree_on": 0, "other_shifts_within_0.1_eV_of_zero_in_one_or_more": 1, "their_mean_span": "0.19 eV, or 7% of the shifts' mean size"}, "clean_face's_top_atoms'_binding_energies_in_r²SCAN_eV": ["Ru bonded to 9 Ru, 0.0 Å deep: 279.65", "Ru bonded to 12 Ru, 2.0 Å deep: 280.16"], "structure": {"about": "In Å, with z along the outward normal. The atoms with lines are numbered, and the rest of the species and the slab's nearest atoms follow.", "cell_ang": [[10.788, 0.0, 0.0], [-5.394, 9.343, 0.0], [0.0, 0.0, 20.0]], "atoms": ["S1 0.00 0.00 0.00", "C2 -4.03 3.90 0.34", "O3 -4.03 3.90 1.49", "Ru4 -4.04 3.90 -1.53", "Ru5 1.42 -0.83 -1.61", "Ru -1.43 -0.83 -1.60", "Ru 0.00 1.65 -1.61", "Ru 2.70 0.00 -3.71", "Ru 1.35 -2.34 -3.72", "Ru 2.71 -3.09 -1.67", "Ru 4.03 -0.78 -1.67", "Ru -5.40 6.20 -1.68", "Ru -2.68 4.67 -3.73", "Ru 0.01 0.00 -3.74", "Ru -2.72 1.56 -1.68", "Ru -4.05 2.33 -3.73", "Ru -5.39 4.66 -3.73", "Ru -1.32 3.89 -1.67", "Ru -6.76 3.90 -1.67", "Ru 2.74 1.58 -1.67", "Ru -5.40 1.53 -1.67"]}, "run_times": ["the ground state of a slab in VASP, in PBEsol and then RPBE and then r²SCAN (67 atoms): 1,666 s on 16 vCPUs (AMD EPYC).", "a core hole of a slab in VASP, in PBEsol and then RPBE and then r²SCAN, 5 runs (67 atoms): 1,086 to 1,524 s each on 16 vCPUs (AMD EPYC, Intel Xeon)."]}